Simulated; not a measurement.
{"step": "Al(N(CH3)2)3* + CuI* → Al(N(CH3)2)3I* + Cu*", "face": "η₂-CuAl(001)", "about": "Part of a network of reactions for the thermal atomic layer deposition of CuAl on itself. The slab was cut from the crystal at rev-vdW-DF2's lattice (a = 12.064, b = 4.085, c = 6.914 Å), and is 11.3 Å thick, with its lowest 70% of atoms held and Al and Cu outermost. That cell is monoclinic, with β = 124.9°. In rev-vdW-DF2 it had the lowest surface energy of 43 endings of 6 low-index faces that aren't polar, each in its smallest cell, at chemical potentials midway between those of the film's equilibria with its two neighbouring solids. In rev-vdW-DF2's tests of this slab with Cl, CO and an adatom, a finer k-mesh than the energies' moved an energy of adsorption by up to 0.02 eV (1.6%), a wider cell (where the site was the same) by 0.01 eV (1.1%), and more held layers by 0.05 eV (3.6%), where the percentages are of those energies' mean size. The film is taken to be this form of the crystal, though it may grow in another, or be amorphous.", "method": "Plane-wave PAW DFT in our DFT code. rev-vdW-DF2 made the structures and vibrations, from starts that learned potentials proposed, and r²SCAN+rVV10, optB88-vdW and RPBE are single points on those structures. optB88-vdW is close kin to rev-vdW-DF2, so their agreement shows little, and RPBE has no dispersion, so it binds large fragments too weakly. A star marks what is adsorbed. Each fragment is alone in its cell on a clean face, where a film that grows is crowded and rough. Energies are electronic, with no zero-point energy unless they say so. The slab is Al72Cu66, with its lowest 96 atoms held, in a cell of 1.48 nm² by 30 Å, with a dipole correction. Its k-mesh is 2×2 shifted for structures and 3×3 shifted for energies, which are extrapolated from a Gaussian smearing of 0.2 eV. Each energy had a search for lower electronic states. rev-vdW-DF2's also tested for a magnet, and the other methods have spin only where it found one. Wavenumbers are with the slab held still, so by the reduced mass the stretch of a bond to one of its atoms is too low, by up to about half where that atom is much the lighter. Reactants and products are each at their lowest found, and apart, from runs that aren't among those timed here. For a metal complex that any cycle doses, a whole silane, H2, O2, O3 and N2O, that is only among the forms in which it lands from the gas. Atoms count as bonded within 1.22 times the sum of their covalent radii plus 0.1 Å, and hollows of different stacking aren't told apart.", "search": "The learned potential PET-MAD began 18 scans and 40 guesses with the bonds half made, and refined the lowest, which it also tried at 24 other places. Another learned potential climbed from 32 copies of the lowest tops. DFT tried 3 of the lowest paths, and a lower one may exist. Moves between sites and conformers are taken to be faster than the step. One calculator jumped between all these structures, which is the likely cause of any warning on its trajectory's energy.", "known_errors": ["Against 15 barriers of small molecules on Ru, Rh, Ir and NiAl, derived from measurements (three are those of functionals that match molecular beams, one of them RPBE), the mean absolute error was 0.41 eV (46% of the mean size) in rev-vdW-DF2, 0.50 (55%) in r²SCAN+rVV10, 0.35 (39%) in optB88-vdW and 0.16 (18%) in RPBE. On average rev-vdW-DF2 put the 7 from the gas 0.56 eV (77%) too low, the 5 splittings on the surface 0.29 eV (31%) too low and the 3 recombinations 0.28 eV (22%) too high. In rev-vdW-DF2, 29 differences between them of over 0.2 eV (0.87 on average) were 58% off, and 86% had the right sign. So rev-vdW-DF2 missed our pass mark (0.2 eV and 25%, with differences under 50% off and 85% right in sign). RPBE met it. Trends between faces are barely tested. No measured case had a halogen, a precursor or a large ligand, or was on Mo or a silicide.", "In all 26 whole reactions that were checked against tabulated enthalpies (of metal halides, carbonyls and RuO₄), all four methods put the way from the gaseous precursor to the film too far uphill, by a mean 1.6 to 1.9 eV a molecule (47% to 57% of the mean size). Their spread doesn't show this error, and how it's shared among the steps is unknown.", "A random 162 steps were searched again on PET-MAD alone, about three times as hard and from another seed. In rev-vdW-DF2 its top was over 0.1 eV lower (about 14% of a typical barrier) in 24, and that much higher in 11. Only 10 of the lower ones were converged saddles that lead to the products, and those were at most 0.5 eV lower.", "As a test of the program alone, VASP made r²SCAN+rVV10 single points on the same structures for 1099 steps of smaller fragments without spin. Its barriers differed from our DFT code's by a mean 0.004 eV (0.6% of their mean size), and by at most 0.03."], "outcome": "The top is a saddle that was converged on DFT's forces, with a negative curvature along its mode. DFT relaxations from its two sides gave the structures before and after it. Those could stop at 0.05 eV/Å, so either may be a shelf and no true minimum.", "top_above_the_reactants_eV": {"rev-vdW-DF2": 1.2, "r²SCAN+rVV10": 1.34, "optB88-vdW": 1.16, "RPBE": 1.35, "range": "0.19 eV, 15% of their mean size (0.18 eV without RPBE)"}, "reaction_energy_eV": {"rev-vdW-DF2": 0.34, "r²SCAN+rVV10": 0.41, "optB88-vdW": 0.27, "RPBE": 0.76, "range": "0.49 eV, 110% of their mean size (0.14 eV without RPBE)", "signs": "agree"}, "rates": {"about": "By transition-state theory, at kT/h over the highest in free energy of the top and the two sides, with no tunnelling, diffusion or count of equivalent paths. Where two fragments meet, a constant is per site, and is to be multiplied by both coverages. The adsorbate's atoms vibrate harmonically on a rigid slab, with imaginary modes and those under 50 cm⁻¹ raised to that, which understates the entropy of what is loosely bound.", "°C": [200, 300, 400], "forward": {"rev-vdW-DF2_zero_point_change_to_the_top_eV": 0.02, "rev-vdW-DF2_prefactor_over_the_top_at_300_°C_per_s": "9.5e+11", "log10_rate_constant_per_s": {"rev-vdW-DF2": [-1.1, 1.2, 2.8], "r²SCAN+rVV10": [-2.5, 0.0, 1.8], "optB88-vdW": [-0.6, 1.6, 3.1], "RPBE": [-2.6, -0.1, 1.7], "range": [2.0, 1.7, 1.4], "range_without_RPBE": [1.9, 1.6, 1.3]}}, "backward": {"rev-vdW-DF2_zero_point_change_to_the_top_eV": -0.08, "rev-vdW-DF2_prefactor_over_the_top_at_300_°C_per_s": "6.9e+13", "log10_rate_constant_per_s": {"rev-vdW-DF2": [5.3, 6.9, 8.0], "r²SCAN+rVV10": [4.7, 6.4, 7.5], "optB88-vdW": [5.1, 6.7, 7.8], "RPBE": [8.3, 9.3, 10.1], "range": [3.6, 2.9, 2.6], "range_without_RPBE": [0.6, 0.5, 0.5]}}}, "in_rev-vdW-DF2": {"apart": {"Al(N(CH3)2)3*": "Al to 2 Al and 1 Cu; N to 1 Al (×2)", "CuI*": "Cu to 3 Al and 2 Cu; I to 1 Al", "Al(N(CH3)2)3I*": "N to 1 Al (×3)", "Cu*": "Cu to 3 Al and 2 Cu"}, "along_the_path": {"before": {"eV_against_the_top_on_the_structures_mesh": -1.15, "parting_Cu29–I30_Å": 2.5, "forming_Al1–I30_Å": 4.34, "bonded": "Al to 2 Al and 1 Cu; N to 1 Al (×2); Cu to 3 Al and 2 Cu; I to 1 Al"}, "top": {"eV_against_the_top_on_the_structures_mesh": 0.0, "parting_Cu29–I30_Å": 3.4, "forming_Al1–I30_Å": 2.71, "bonded": "N to 1 Al (×2); Cu to 3 Al and 2 Cu; I to 1 Al"}, "after": {"eV_against_the_top_on_the_structures_mesh": -0.05, "parting_Cu29–I30_Å": 4.2, "forming_Al1–I30_Å": 2.62, "bonded": "N to 1 Al (×2); Cu to 3 Al and 2 Cu"}}, "at_the_top": {"bonds_to_the_slab_Å": {"N6–Al(s)": [2.07], "N24–Al(s)": [2.04], "Cu29–Cu(s)": [2.45, 2.56], "Cu29–Al(s)": [2.46, 2.47, 2.55], "I30–Al(s)": [3.13]}, "own_bonds_Å": {"Al1–N6": 1.95, "C2–N6": 1.49, "N6–C7": 1.49, "Al1–N15": 1.82, "C11–N15": 1.45, "N15–C16": 1.46, "Al1–N24": 2.0, "C20–N24": 1.49, "N24–C25": 1.49, "Al1–I30": 2.71}, "bader_charge_e": -1.57, "bader_charges_e": {"Al1": 2.34, "C2": 0.26, "N6": -1.49, "C7": 0.27, "C11": 0.36, "N15": -1.39, "C16": 0.34, "C20": 0.26, "N24": -1.48, "C25": 0.27, "Cu29": -0.66, "I30": -0.66}, "work_function_eV": {"clean": 4.1, "with_it": 3.64}, "d_band_centre_of_the_bonded_atoms_when_clean_eV": -3.58, "largest_move_of_a_slab_atom_Å": 0.42, "wavenumbers_cm-1": "20i 41 49 59 68 80 81 107 111 113 125 137 150 158 177 184 193 205 208 229 234 236 238 258 267 288 292 324 357 381 393 455 467 502 537 615 860 866 968 994 996 1054 1069 1071 1076 1079 1081 1121 1133 1139 1140 1190 1195 1251 1374 1378 1396 1401 1405 1412 1416 1419 1423 1424 1433 1436 1436 1440 1445 1452 1459 1471 2837 2849 2865 2876 2890 2894 2905 2908 2960 2967 2970 2972 2998 3002 3009 3011 3012 3038", "structure_Å": "Al1 0.00 0.00 3.07; C2 2.50 1.32 2.82; H3 2.98 0.38 2.50; H4 3.10 2.16 2.43; H5 2.51 1.36 3.92; N6 1.11 1.40 2.29; C7 0.59 2.75 2.64; H8 -0.43 2.89 2.26; H9 0.60 2.92 3.72; H10 1.22 3.53 2.16; C11 0.41 1.07 5.80; H12 1.27 0.64 6.34; H13 0.76 1.98 5.30; H14 -0.33 1.39 6.57; N15 -0.18 0.12 4.88; C16 -0.65 -1.04 5.63; H17 -1.49 -0.78 6.30; H18 -0.98 -1.85 4.97; H19 0.16 -1.46 6.26; C20 -2.48 -1.40 2.65; H21 -3.48 -1.46 2.19; H22 -1.87 -2.24 2.28; H23 -2.61 -1.50 3.74; N24 -1.84 -0.10 2.30; C25 -2.68 0.96 2.93; H26 -3.73 0.86 2.59; H27 -2.65 0.89 4.03; H28 -2.33 1.96 2.62; Cu29 4.41 -2.04 1.10; I30 1.57 -2.20 2.96; Al(s) 0.99 1.13 0.24; Al(s) -1.72 0.15 0.29; Cu(s) 4.56 -2.00 -1.34; Al(s) 2.25 -2.77 -0.04; Cu(s) 6.61 -1.33 0.02; Al(s) 5.87 -3.78 0.17; Al(s) 4.58 0.19 0.06"}}, "notes": ["Whatever has over nine atoms other than H is in a wider cell than the rest. Each energy is taken against its own cell's clean slab."], "run_times": ["a search for a fragment's poses with the learned potential PET-MAD (166 atoms): 2,840 s on 16 vCPUs (AMD EPYC).", "a search for a step's saddles with the learned potential PET-MAD (168 atoms): 4,815 s on 16 vCPUs (Intel Xeon).", "rev-vdW-DF2 search for a saddle and its ends in our DFT code, with the learned potential PET-MAD choosing the steps (168 atoms): 1,629 s on 16 vCPUs (AMD EPYC).", "rev-vdW-DF2 relaxation of a slab in our DFT code (138 atoms): 83 s on 16 vCPUs (AMD EPYC).", "rev-vdW-DF2 single point on a slab in our DFT code, with a search for lower electronic states, 2 runs (138 atoms): 58 to 892 s each on 16 vCPUs (AMD EPYC, Intel Xeon).", "r²SCAN+rVV10 single point on a slab in our DFT code, with a search for lower electronic states, 2 runs (138 to 168 atoms): 311 to 348 s each on 16 vCPUs (AMD EPYC).", "optB88-vdW single point on a slab in our DFT code, with a search for lower electronic states, 2 runs (138 to 168 atoms): 136 to 238 s each on 16 vCPUs (AMD EPYC, Intel Xeon).", "RPBE single point on a slab in our DFT code, with a search for lower electronic states, 2 runs (138 to 168 atoms): 91 to 166 s each on 16 vCPUs (AMD EPYC, Intel Xeon).", "searches for saddles and their ends with a learned potential, and not DFT (168 atoms): 23 s on one shared H100.", "a run of our DFT code that needed more memory (168 atoms): 710 s on 16 vCPUs (AMD EPYC).", "rev-vdW-DF2 single point on a slab in our DFT code, with a search for lower electronic states (168 atoms): 449 s on 32 vCPUs (Intel Xeon).", "rev-vdW-DF2 force constants of an adsorbate by finite differences in our DFT code, 5 runs (168 atoms): 1,041 to 1,476 s each on 16 vCPUs (AMD EPYC)."]}